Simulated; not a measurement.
{"step": "Pt(CH3)3(Cp)* + H* → Pt(CH3)3* + CpH*", "abbreviations": {"CpH": "cyclopentadiene, C5H6", "Cp": "cyclopentadienyl, C5H5"}, "face": "Pt(111)", "about": "Part of a network of reactions for the thermal atomic layer deposition of Pt on itself. The slab was cut from the crystal at rev-vdW-DF2's lattice (a = 3.954 Å), and is 6.8 Å thick, with its lowest 50% of atoms held. In rev-vdW-DF2's tests of this slab with Cl, CO and an adatom, a finer k-mesh than the energies' moved an energy of adsorption by up to 0.02 eV (1.5%), a wider cell (where the site was the same) by 0.03 eV (1.7%), and more held layers by 0.04 eV (2.7%), where the percentages are of those energies' mean size.", "method": "Plane-wave PAW DFT in our DFT code. rev-vdW-DF2 made the structures and vibrations, from starts that learned potentials proposed, and r²SCAN+rVV10, optB88-vdW and RPBE are single points on those structures. optB88-vdW is close kin to rev-vdW-DF2, so their agreement shows little, and RPBE has no dispersion, so it binds large fragments too weakly. A star marks what is adsorbed. Each fragment is alone in its cell on a clean face, where a film that grows is crowded and rough. Energies are electronic, with no zero-point energy unless they say so. The slab is Pt76, with its lowest 38 atoms held, in a cell of 1.29 nm² by 27.5 Å, with a dipole correction. Its k-mesh is 2×2 shifted for structures and 3×3 shifted for energies, which are extrapolated from a Gaussian smearing of 0.2 eV. Each energy had a search for lower electronic states. rev-vdW-DF2's also tested for a magnet, and the other methods have spin only where it found one. Wavenumbers are with the slab held still, so by the reduced mass the stretch of a bond to one of its atoms is too low, by up to about half where that atom is much the lighter. Reactants and products are each at their lowest found, and apart, from runs that aren't among those timed here. For a metal complex that any cycle doses, a whole silane, H2, O2, O3 and N2O, that is only among the forms in which it lands from the gas. Atoms count as bonded within 1.22 times the sum of their covalent radii plus 0.1 Å, and hollows of different stacking aren't told apart.", "search": "The learned potential PET-MAD began 64 scans, and refined the lowest. Another learned potential climbed from 32 copies of the lowest tops. DFT tried 4 of the lowest paths, and a lower one may exist. Moves between sites and conformers are taken to be faster than the step. One calculator jumped between all these structures, which is the likely cause of any warning on its trajectory's energy.", "known_errors": ["Against 15 barriers of small molecules on Ru, Rh, Ir and NiAl, derived from measurements (three are those of functionals that match molecular beams, one of them RPBE), the mean absolute error was 0.41 eV (46% of the mean size) in rev-vdW-DF2, 0.50 (55%) in r²SCAN+rVV10, 0.35 (39%) in optB88-vdW and 0.16 (18%) in RPBE. On average rev-vdW-DF2 put the 7 from the gas 0.56 eV (77%) too low, the 5 splittings on the surface 0.29 eV (31%) too low and the 3 recombinations 0.28 eV (22%) too high. In rev-vdW-DF2, 29 differences between them of over 0.2 eV (0.87 on average) were 58% off, and 86% had the right sign. So rev-vdW-DF2 missed our pass mark (0.2 eV and 25%, with differences under 50% off and 85% right in sign). RPBE met it. Trends between faces are barely tested. No measured case had a halogen, a precursor or a large ligand, or was on Mo or a silicide.", "In all 26 whole reactions that were checked against tabulated enthalpies (of metal halides, carbonyls and RuO₄), all four methods put the way from the gaseous precursor to the film too far uphill, by a mean 1.6 to 1.9 eV a molecule (47% to 57% of the mean size). Their spread doesn't show this error, and how it's shared among the steps is unknown.", "A random 162 steps were searched again on PET-MAD alone, about three times as hard and from another seed. In rev-vdW-DF2 its top was over 0.1 eV lower (about 14% of a typical barrier) in 24, and that much higher in 11. Only 10 of the lower ones were converged saddles that lead to the products, and those were at most 0.5 eV lower.", "As a test of the program alone, VASP made r²SCAN+rVV10 single points on the same structures for 1099 steps of smaller fragments without spin. Its barriers differed from our DFT code's by a mean 0.004 eV (0.6% of their mean size), and by at most 0.03."], "outcome": "On the lowest proposed path DFT couldn't converge this step's saddle, so the barrier is only an estimate, which may be too high or too low. The top is no stationary point: DFT relaxed it with its reacting coordinates held where PET-MAD's path was highest, and with springs on any other bond within the adsorbate that was about to part. Its distances from the slab were held too, as a first relaxation slid away from that point or was otherwise unsound. ", "reaction_energy_eV": {"rev-vdW-DF2": -2.26, "r²SCAN+rVV10": -2.42, "optB88-vdW": -2.32, "RPBE": -1.77, "range": "0.65 eV, 30% of their mean size (0.16 eV without RPBE)", "signs": "agree"}, "in_rev-vdW-DF2": {"apart": {"Pt(CH3)3(Cp)*": "C to 1 Pt (×3)", "H*": "H to 3 Pt", "Pt(CH3)3*": "Pt to 3 Pt", "CpH*": "C to 1 Pt (×4)"}, "at_the_top": {"bonds_to_the_slab_Å": {"C16–Pt(s)": [2.16], "C18–Pt(s)": [2.29], "C20–Pt(s)": [2.19], "C22–Pt(s)": [2.19], "H24–Pt(s)": [1.8, 1.87, 1.93]}, "own_bonds_Å": {"Pt1–C2": 2.04, "Pt1–C6": 2.06, "Pt1–C10": 2.02, "C14–C16": 1.46, "C16–C18": 1.49, "C18–C20": 1.44, "C14–C22": 1.44, "C20–C22": 1.5}, "bader_charge_e": 0.33, "bader_charges_e": {"Pt1": 0.41, "C2": -0.09, "C6": -0.07, "C10": -0.07, "C14": -0.09, "C16": -0.12, "C18": -0.13, "C20": -0.06, "C22": -0.05}, "work_function_eV": {"clean": 5.95, "with_it": 3.93}, "d_band_centre_of_the_bonded_atoms_when_clean_eV": -2.18, "largest_move_of_a_slab_atom_Å": 0.17, "wavenumbers_cm-1": "112i 13 29 39 47 65 71 88 104 114 118 132 156 167 175 221 270 311 401 484 503 530 538 575 729 751 755 776 784 786 806 808 810 819 821 833 856 899 919 942 967 1014 1030 1105 1193 1200 1216 1239 1255 1262 1328 1345 1387 1392 1398 1404 1411 1417 2924 2927 2939 2994 3013 3017 3026 3036 3044 3056 3082 3088 3095 3104", "structure_Å": "Pt1 0.00 0.00 4.55; C2 -1.14 1.27 5.66; H3 -1.21 0.96 6.71; H4 -0.67 2.26 5.59; H5 -2.14 1.30 5.20; C6 -0.91 -1.84 4.67; H7 -1.62 -1.91 3.83; H8 -1.44 -1.92 5.63; H9 -0.14 -2.62 4.60; C10 1.13 -0.45 6.16; H11 0.52 -0.81 7.01; H12 1.84 -1.23 5.85; H13 1.67 0.46 6.46; C14 0.08 1.53 2.31; H15 -0.49 2.44 2.51; C16 -0.53 0.22 2.09; H17 -1.54 -0.02 2.44; C18 0.60 -0.75 2.16; H19 0.47 -1.82 2.35; C20 1.84 -0.02 2.18; H21 2.78 -0.41 2.58; C22 1.51 1.43 2.22; H23 2.20 2.15 2.67; H24 1.94 3.50 0.92; Pt(s) -1.06 0.38 0.00; Pt(s) 1.65 -0.77 0.13; Pt(s) 1.26 2.04 0.12; Pt(s) 0.92 4.89 0.05; Pt(s) 3.57 3.75 0.05"}}, "notes": ["Pt(CH3)3(Cp)* is taken as it lands from the gas, with no full bond from its Pt to the slab. A form with one may be much lower, and may be the one in which it lands on another face."], "run_times": ["a search for a fragment's poses with the learned potential PET-MAD (99 atoms): 1,428 s on 16 vCPUs (Intel Xeon).", "a search for a step's saddles with the learned potential PET-MAD (100 atoms): 5,469 s on 16 vCPUs (AMD EPYC).", "rev-vdW-DF2 search for a saddle and its ends in our DFT code, with the learned potential PET-MAD choosing the steps (100 atoms): 10,291 s on 16 vCPUs (Intel Xeon).", "rev-vdW-DF2 relaxation of a slab in our DFT code (76 atoms): 85 s on 16 vCPUs (Intel Xeon).", "rev-vdW-DF2 single point on a slab in our DFT code, with a search for lower electronic states, 3 runs (76 to 100 atoms): 122 to 1,345 s each on 16 vCPUs (AMD EPYC, Intel Xeon).", "r²SCAN+rVV10 single point on a slab in our DFT code, with a search for lower electronic states, 2 runs (76 to 100 atoms): 477 to 802 s each on 16 vCPUs (AMD EPYC, Intel Xeon).", "optB88-vdW single point on a slab in our DFT code, with a search for lower electronic states, 2 runs (76 to 100 atoms): 224 to 372 s each on 16 vCPUs (Intel Xeon).", "RPBE single point on a slab in our DFT code, with a search for lower electronic states, 2 runs (76 to 100 atoms): 165 to 178 s each on 16 vCPUs (Intel Xeon).", "searches for saddles and their ends with a learned potential, and not DFT (100 atoms): 20 s on one shared H100.", "rev-vdW-DF2 relaxation of a held top in our DFT code, with the learned potential PET-MAD choosing the steps (100 atoms): 192 s on 16 vCPUs (AMD EPYC).", "rev-vdW-DF2 force constants of an adsorbate by finite differences in our DFT code, 4 runs (100 atoms): 1,101 to 3,236 s each on 16 vCPUs (AMD EPYC, Intel Xeon)."]}